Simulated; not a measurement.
{"formula": "CaSbAsO6", "space_group": "P-31c", "property": "refractive index and optical absorption", "method": {"name": "r²SCAN by independent particles, moved to HSE06's gap, without excitons, local fields, phonons or spin–orbit coupling", "program": "dft", "known_error": "In our tests on 54 crystals with direct gaps over 1.2 eV, it missed the refractive index measured below the gap by 3% on average, while Abbe numbers were about a quarter too high, and absorption near the edge was often only half the measured."}, "notes": ["If p, d or f levels of Sb form a band edge, spin–orbit coupling mixes them, which can brighten a weak or forbidden transition, though not one that parity forbids.", "The remaining notes are on the crystal's structure and ground state.", "The gap in r²SCAN is typically 20 to 30% too narrow, by our tests."], "values": {"refractive_index_at_long_wavelengths": 1.81, "electronic_permittivity": 3.29, "refractive_index_at_589_nm": 1.84, "refractive_index_at_589_nm_by_polarisation": {"across c": 1.86, "along c": 1.79}, "birefringence_at_long_wavelengths": 0.065, "birefringence_at_589_nm": 0.069, "abbe_number": 51, "onset_of_direct_absorption_at_1_per_μm_eV": 5.46, "onset_above_band_gap_eV": 0.37, "onset_of_direct_absorption_at_10_per_μm_eV": 6.1, "direct_absorption_at_589_nm_per_μm": 0, "efficiency_of_an_ideal_solar_cell_0.5_μm_thick_by_direct_absorption_percent": 0.0}, "structure": {"cell": {"a": 5.058, "c": 10.092}, "sites": [["Ca", "2b", 0, 0, 0], ["Sb", "2c", "1/3", "2/3", 0.25], ["As", "2d", "2/3", "1/3", 0.25], ["O", "12i", 0.021, 0.3829, 0.6453]], "relaxed_in": "r²SCAN", "starting_structure": "a calculated one from the Alexandria database"}, "ground_state": {"method": "r²SCAN", "program": "dft", "energy_above_hull_meV_per_atom": 15, "magnetic_order": "none"}, "notes_on_the_results": {"notes": ["Every transition is moved up by 1.17 eV, which makes the least direct gap 5.23 eV, as in HSE06. The band gap in HSE06 is 5.09 eV, and without phonons nothing is absorbed between the two.", "The transition across r²SCAN's least direct gap, at Γ, is weak: its Kane energy 2|p|²/m is 0.11 eV, as a mean over polarisations (0.16 across c and 0.00 along c). That is summed over the 2 transitions within about 0.03 eV of the lowest. The first transition at that point whose mean Kane energy is 1 eV or more lies 0.30 eV higher.", "The polarisations' onsets lie close together: their spread, from where one reaches 1 per μm to where all do, is 0.04 eV.", "Up to 12 eV, the mean ε₂, smoothed, has peaks of 2.1 at 7.6 eV and 4.9 at 10.6 eV.", "The onsets share the error of HSE06's gap. In our tests on crystals other than halides to which it gave 4 to 6 eV, HSE06 missed 14 measured band gaps by 0.4 eV on average, nearly always too narrow, and 28 edges of absorption by as much, either way."]}, "run_times": {"this_property": ["HSE06 single point with band energies (18 atoms, 32 k-points, bands at 1 k-point): 26 s on 16 vCPUs (AMD EPYC).", "r²SCAN single point with independent-particle optics, 2 runs (18 atoms, 75 k-points): 11 s (1 k-point for the optics, 40 empty bands) and 4.3 min (61 empty bands) on 4 vCPUs (AMD EPYC).", "Together these used 25 vCPU-minutes."]}}